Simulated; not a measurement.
{"material": "amorphous B₃₇Al₂₉Si₂₅Ti₉ oxide", "family": "silicate glasses and oxynitrides", "design": {"base": "B", "second": "Ti", "second_percent": 9, "third": "Si", "third_percent": 25, "fourth": "Al", "fourth_percent": 29, "nitrogen": 0}, "nominal_atomic_percent": {"Al": 10.86, "B": 13.86, "O": 62.55, "Si": 9.36, "Ti": 3.37}, "method": "One cell of this glass, which learned potentials quenched from the melt and DFT then relaxed. One cell's values scatter about the glass's. Springs kept the hot anions from pairing. So fast a quench leaves more disorder than a real glass has, and the composition may really crystallise or unmix. VASP then calculated the cells in r²SCAN+rVV10 at one k-point, without spin. A cell counts as relaxed if no force is over 0.15 eV/Å. A learned potential proposes how the ions follow a strain or a field, and directions in which it slides are pinned. That can leave one cell's modulus a fifth too high. The moduli are Voigt's averages, an upper bound. Neighbours are counted within 1.32 times the cation's usual distance to its three nearest anions, and their means are over the cations. The mean bond length averages each kind of bond's median. The formation energy is from the elements' crystals and molecules, whose runs had their own cutoff and k-meshes, with no correction. The electrons' responses are plain r²SCAN's. The spectrum is of independent electrons on a finer mesh, with the empty bands raised by HSE06's shift. Tauc's line is fitted where α is 30,000 to 100,000 per cm, and no gap is given where it ends well below the cells' lowest transitions. The index is at 633 nm, from ε∞ in a finite field, with that spectrum's dispersion.", "check_against_measurements": {"summary": "Against measurements on dense films and bulk glasses of oxides and oxynitrides, this method's mean error, and its root-mean-square error in a change, were: density 1% low and 5% (45 cases); Young's modulus 18% low and 21% (29 cases); index 1% high and 3% (34 cases); dielectric constant κ 3% low and 37% (76 cases); Tauc gap 13% low and 23% (31 cases, and 1 with no value). Over amorphous materials of all sorts, they were 1% high and 2% for 50 bond lengths, and 1% high and 13% for 53 coordination numbers. No formation energy or thermal conductivity was compared.", "properties": {"density": {"bar": "met", "least_change_taken_as_resolved": "12%"}, "Young's modulus": {"bar": "missed, with an error in a change of 21% (23% among films), against a bar of 11% and 64% for predicting no change", "least_change_taken_as_resolved": "26%"}, "refractive index": {"bar": "missed, with an error in a change of 4.1% among films, against a bar of 3.5% and 19% for predicting no change", "least_change_taken_as_resolved": "7%"}, "dielectric constant κ": {"bar": "missed, with an error in a change of 37% (45% among films), against a bar of 15% and 90% for predicting no change", "least_change_taken_as_resolved": "57%"}, "Tauc gap": {"bar": "missed, with an error in a change of 23%, against a bar of 9% and 39% for predicting no change", "least_change_taken_as_resolved": "26%"}, "mean bond length": {"bar": "missed, with an error in a change of 2.7% among films, against a bar of 2% and 22% for predicting no change", "least_change_taken_as_resolved": "4%"}, "mean coordination number": {"bar": "missed, with an error in a change of 13% (15% among films), against a bar of 10% and 69% for predicting no change", "least_change_taken_as_resolved": "17%"}}}, "atoms_in_the_cell": {"Al": 10, "B": 14, "O": 62, "Si": 9, "Ti": 4}, "density_g_per_cm3": 2.553, "youngs_modulus_gpa": 75.977, "mean_coordination": 4.0, "mean_bond_length_angstrom": 1.665, "formation_energy_ev_per_atom": -2.879, "static_dielectric_constant": 5.989, "refractive_index": 1.634, "tauc_gap_ev": 4.254, "bulk_modulus_gpa": 49.832, "shear_modulus_gpa": 30.491, "electronic_dielectric_constant": 2.614, "hse06_gap_between_levels_at_gamma_ev": 3.759, "failures": [], "structure_from_the_learned_potential": {"cubic_cell_side_angstrom": 10.791, "positions_angstrom": {"Al": [[6.6, 0.199, 0.934], [7.395, 8.422, 10.26], [0.431, 7.59, 6.109], [1.74, 5.037, 4.955], [5.874, 0.29, 3.615], [0.618, 10.35, 9.611], [4.95, 10.507, 6.326], [2.847, 7.426, 1.901], [4.16, 4.109, 9.285], [6.744, 5.405, 10.662]], "B": [[9.242, 1.017, 8.191], [9.682, 4.999, 10.696], [1.692, 9.087, 4.081], [9.745, 3.012, 1.331], [4.417, 5.392, 4.5], [1.622, 2.56, 3.889], [9.856, 7.514, 2.402], [2.164, 3.594, 7.327], [10.253, 5.738, 3.923], [9.839, 8.224, 8.572], [10.703, 0.504, 1.352], [8.567, 4.487, 2.943], [3.111, 0.36, 4.653], [5.368, 8.947, 2.105]], "O": [[0.608, 8.938, 4.944], [0.288, 6.133, 4.969], [0.757, 10.699, 0.51], [2.005, 10.464, 4.041], [1.863, 7.032, 6.894], [1.759, 7.596, 0.577], [7.832, 9.707, 0.65], [0.216, 8.525, 9.486], [7.69, 5.475, 2.639], [1.446, 4.001, 6.294], [1.893, 10.599, 8.474], [10.155, 1.734, 1.161], [3.031, 4.521, 7.945], [8.718, 8.155, 9.237], [0.558, 0.658, 6.321], [10.249, 10.56, 2.482], [4.402, 2.451, 9.453], [6.727, 7.057, 7.867], [5.039, 8.832, 6.76], [10.01, 0.369, 9.049], [4.451, 4.031, 4.39], [3.268, 5.93, 5.096], [9.215, 2.412, 8.103], [5.167, 5.397, 6.638], [3.094, 0.448, 6.138], [8.393, 0.278, 7.352], [4.367, 10.561, 4.462], [5.528, 1.939, 3.333], [6.531, 8.531, 2.749], [10.007, 8.075, 1.159], [3.767, 3.237, 1.91], [7.411, 0.345, 2.612], [8.367, 4.892, 10.41], [10.329, 3.989, 0.577], [2.218, 8.157, 3.345], [5.211, 10.303, 1.891], [6.542, 0.104, 5.346], [4.541, 7.956, 1.723], [5.976, 8.966, 9.419], [3.129, 5.757, 2.25], [10.459, 6.333, 2.694], [6.382, 1.031, 10.294], [6.626, 2.591, 8.181], [6.941, 7.046, 0.479], [9.072, 8.167, 3.301], [2.136, 2.321, 7.787], [10.066, 8.049, 7.272], [4.171, 7.19, 8.479], [5.203, 0.506, 7.835], [9.044, 0.081, 4.801], [8.742, 3.343, 2.227], [9.392, 4.724, 4.051], [2.933, 1.868, 4.038], [3.32, 4.808, 10.587], [5.337, 6.182, 3.875], [7.748, 4.654, 7.233], [5.506, 5.115, 1.194], [0.508, 1.821, 3.93], [7.905, 2.343, 5.847], [5.819, 4.979, 9.165], [1.646, 3.873, 3.668], [10.483, 6.073, 10.317]], "Si": [[5.493, 8.139, 8.138], [5.628, 1.554, 8.955], [6.411, 5.497, 7.641], [0.292, 7.484, 0.016], [7.97, 0.712, 5.85], [4.236, 2.812, 3.38], [3.855, 4.731, 1.275], [1.908, 0.814, 7.255], [7.904, 3.034, 7.341]], "Ti": [[6.265, 6.597, 2.383], [3.452, 6.268, 7.135], [8.576, 9.713, 2.389], [0.061, 0.207, 4.66]]}}, "structure_relaxed_by_dft": {"cubic_cell_side_angstrom": 10.65, "positions_angstrom": {"Al": [[6.46, 0.252, 0.906], [7.369, 8.325, 10.199], [0.414, 7.472, 5.893], [2.403, 5.23, 4.298], [5.678, 0.323, 3.607], [0.561, 10.103, 9.479], [4.704, 10.351, 6.278], [2.804, 7.364, 1.797], [4.066, 4.235, 9.312], [6.699, 5.35, 10.637]], "B": [[8.982, 0.826, 8.18], [9.605, 4.792, 10.44], [1.516, 9.035, 3.892], [9.779, 2.809, 1.307], [4.821, 5.492, 4.988], [1.478, 2.602, 3.827], [9.63, 7.212, 2.109], [2.265, 3.837, 7.091], [10.386, 5.626, 3.804], [9.655, 7.983, 8.32], [10.571, 0.263, 1.337], [8.706, 4.293, 2.985], [2.93, 0.41, 4.579], [5.211, 8.9, 2.162]], "O": [[0.42, 8.844, 4.738], [0.655, 6.139, 4.697], [0.732, 10.206, 0.55], [1.805, 10.42, 3.931], [1.851, 7.382, 6.843], [1.816, 7.347, 0.399], [7.701, 9.609, 0.768], [0.249, 8.288, 9.159], [7.805, 5.18, 2.512], [2.112, 4.617, 6.009], [1.781, 0.112, 8.457], [10.215, 1.543, 1.074], [2.885, 4.59, 8.082], [8.576, 7.981, 9.062], [0.341, 0.598, 6.277], [10.012, 10.279, 2.496], [4.259, 2.551, 9.385], [6.631, 6.945, 7.59], [4.867, 8.698, 6.711], [9.708, 0.158, 9.059], [4.132, 4.25, 4.403], [3.644, 6.385, 5.085], [8.965, 2.223, 8.113], [5.184, 5.15, 6.396], [2.89, 0.418, 6.059], [8.177, 0.098, 7.278], [4.154, 10.419, 4.372], [5.444, 2.031, 3.736], [6.33, 8.633, 2.964], [9.874, 7.768, 0.9], [3.826, 3.225, 2.027], [7.188, 0.508, 2.579], [8.268, 4.769, 10.249], [10.238, 3.784, 0.469], [2.087, 8.164, 3.133], [5.035, 10.251, 1.838], [6.298, 0.037, 5.337], [4.484, 7.867, 1.742], [5.914, 8.75, 9.337], [3.054, 5.733, 2.508], [10.416, 6.19, 2.534], [6.279, 1.089, 10.115], [6.371, 2.543, 7.893], [6.975, 6.977, 0.612], [8.579, 7.72, 2.87], [1.883, 2.547, 7.233], [9.798, 7.726, 7.018], [4.14, 6.932, 8.373], [4.89, 0.496, 7.799], [8.716, 10.453, 4.654], [8.947, 3.101, 2.36], [9.478, 4.67, 4.09], [2.797, 1.923, 4.073], [3.361, 4.945, 0.04], [5.821, 6.017, 4.108], [7.719, 4.528, 7.133], [5.532, 5.145, 1.398], [0.37, 1.845, 3.929], [7.895, 2.173, 5.744], [5.783, 4.948, 9.072], [1.532, 3.877, 3.523], [10.441, 5.803, 9.948]], "Si": [[5.388, 7.964, 8.038], [5.413, 1.59, 8.826], [6.375, 5.37, 7.513], [0.353, 7.224, 10.467], [7.763, 0.541, 5.784], [4.152, 2.874, 3.563], [3.921, 4.752, 1.495], [1.725, 0.947, 7.12], [7.775, 2.902, 7.222]], "Ti": [[6.606, 6.562, 2.601], [3.183, 6.278, 6.96], [8.257, 9.621, 2.604], [10.562, 0.216, 4.58]]}}, "run_times": ["melt and quench on the learned potential PET-MAD-S 1.6 (with VASP's single points, to correct its pressure), 6 runs (96 to 101 atoms): 5,959 to 6,636 s each on 4 vCPUs (AMD EPYC).", "r²SCAN+rVV10 relaxation in VASP, 6 runs (96 to 101 atoms): 359 to 1,211 s each on 16 vCPUs (AMD EPYC, Intel Xeon).", "r²SCAN response to a field in VASP, 4 runs (96 to 99 atoms): 1,231 to 1,974 s each on 16 vCPUs (AMD EPYC, Intel Xeon).", "r²SCAN response to a field in VASP (again, by damped steps, as the Born charges had missed their sum rule), 3 runs (96 to 99 atoms): 1,518 to 2,927 s each on 16 vCPUs (AMD EPYC, Intel Xeon).", "r²SCAN+rVV10 force constants in VASP, 4 runs (96 to 99 atoms): 507 to 674 s each on 16 vCPUs (AMD EPYC, Intel Xeon).", "r²SCAN+rVV10 elastic constants in VASP, 6 runs (96 to 101 atoms): 1,094 to 1,800 s each on 16 vCPUs (AMD EPYC).", "HSE06 levels in VASP, 4 runs (96 to 99 atoms): 103 to 158 s each on 16 vCPUs (AMD EPYC).", "r²SCAN optical spectrum in VASP, 4 runs (96 to 99 atoms): 501 to 786 s each on 16 vCPUs (AMD EPYC, Intel Xeon)."]}